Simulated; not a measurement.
{"material": "amorphous Si₀.₈Zr₀.₂O₂ on monolayer MoS₂", "family": "amorphous insulators on monolayer channels", "design": {"channel": "MoS2", "host": "Si", "guest": "Zr", "share": 0.2, "nitrogen": 0}, "what": "one periodic stack of amorphous Si₀.₈Zr₀.₂O₂ and monolayer MoS₂, with two interfaces", "formula": "Mo12Zr8H8O84S24Si32", "method": "A stack is periodic, with one perfect trigonal prismatic sheet of 12 formula units between the two faces of a film of the insulator. The film was melted and quenched alone by the learned potential PET-MAD, with every mass set to 25 u, and four hydrogens on each face, which extra anions balance (two H₂O in an oxide). Restraints kept it within 21 Å, the anions apart, and each hydrogen on an anion near its face. That potential, with D3's dispersion, laid the sheet on the film and set the stack's height. Then r²SCAN+rVV10 relaxed its atoms for up to about eight steps at Γ, and r²SCAN at one other k-point lined up the sheet and the film's middle by the potentials at their atoms. The insulator's edges are medians over 6 cells of the glass alone, which PET-MAD quenched and r²SCAN relaxed. They are from PBE0 with 1/ε∞ of exact exchange, in one snapshot of PET-MAD's zero-point and 300 K vibrations. The sheet is cut from the 2H crystal, as r²SCAN+rVV10 relaxes that. Its edges are the free sheet's in HSE06, each moved as spin–orbit coupling moves r²SCAN's. The code is our DFT code, but for the crystal, the spin–orbit shifts and the glass's ε∞, which are VASP's.", "check_against_measurements": {"summary": "This method failed its check, against 20 barriers for holes by photoemission on MoS₂ and WS₂ of one or more layers. A change of insulator was 1.31 eV off (root mean square), where 0.5 was allowed and predicting no change gives 1.28. The values were 1.0 eV off, and the worst, one each of TiO₂ and ZnO, 2.5 eV. Three changes of channel on silica were 0.95 eV off, against 0.57. Six conduction edges by internal photoemission were from 0.4 eV too low to 1.4 eV too high. These figures are from before hydrogen was tethered to the anions in the melt. The channel's gap, which the barrier for electrons subtracts, is unchecked, as are the density, the permittivity and the bonds.", "properties": {}}, "caveats": ["The barriers rest on the dipoles of the film's faces, which the potential and the assumed amount of hydrogen set, and the standard errors leave that out. The potential feels no long-range field, and nothing keeps a film unpolarised. So a stack's barriers are for the film's middle, between faces whose own can differ by 2 eV. An insulator that is grown on a sheet may meet it quite differently, and its screening of the sheet's gap isn't included.", "A stack has a gap if r²SCAN gives it over 0.3 eV at its one k-point. The others are averaged in, and the mean is unsound if they are the majority.", "By our own rule, a cell is partly crystallised if its cations' strongest Bragg peak is over half a perfect crystal's. Glassy ones have 0.15 to 0.4 of it, and some lie between.", "The hybrid's gaps of these glasses can miss those of real films by about 2 eV either way. Silica's is 9.9 eV against a measured 8.9 (Afanas'ev and Stesmans, 2000).", "The quick quench leaves defects in some films, such as molecules of water, or silicon with under four anions."], "against_photoemission": "This very pair wasn't compared. In the check's SiO₂ on monolayer MoS₂, the insulator's conduction edge over the channel's valence edge is 1.41 eV above one group's measured value. In the check's SiO₂ on multilayer MoS₂, the insulator's conduction edge over the channel's valence edge is 0.97 eV above one group's measured value. This design may miss by another amount.", "this_stack": {"electron_barrier_ev": 3.008, "hole_barrier_ev": 3.884, "r2scan_gap_at_one_k_point_ev": 2.128}, "mean_of_all_stacks": {"electron_barrier_ev": 2.997, "hole_barrier_ev": 3.896, "percent_with_a_gap": 100.0}, "partly_crystallised": false, "strongest_bragg_peak_of_the_cations": 0.176, "closest_pair_across_without_hydrogen": {"atoms": "S–O", "angstrom": 3.08}, "hydrogens_on_no_anion": 0, "oxygens_with_two_or_more_hydrogens": 0, "silicons_with_under_four_anions": 1, "quench_ps": 13.8, "structure_from_learned_potential": {"lattice_angstrom": [[11.0, 0.0, 0.0], [-5.5, 9.526, 0.0], [0.0, 0.0, 28.195]], "sites_fractional": [["Mo", 0.1705, 0.6476, 0.0604], ["S", 0.8368, 0.3143, 0.0063], ["S", 0.8361, 0.3139, 0.1161], ["Mo", 0.3367, 0.9802, 0.0598], ["S", 0.0023, 0.6457, 0.0052], ["S", 0.0039, 0.6484, 0.115], ["Mo", 0.1706, 0.1473, 0.0601], ["S", 0.8344, 0.8133, 0.0051], ["S", 0.8369, 0.8147, 0.1153], ["Mo", 0.3365, 0.4806, 0.061], ["S", 0.0026, 0.1477, 0.0054], ["S", 0.0035, 0.1467, 0.1156], ["Mo", 0.5018, 0.8129, 0.061], ["S", 0.1703, 0.4805, 0.0058], ["S", 0.1703, 0.4817, 0.1159], ["Mo", 0.5027, 0.3138, 0.0611], ["S", 0.1704, 0.981, 0.0046], ["S", 0.17, 0.9795, 0.1141], ["Mo", 0.6688, 0.6465, 0.0608], ["S", 0.3379, 0.3153, 0.0056], ["S", 0.3356, 0.3133, 0.1159], ["Mo", 0.8354, 0.9801, 0.0605], ["S", 0.5025, 0.6469, 0.0058], ["S", 0.5026, 0.6472, 0.1163], ["Mo", 0.6689, 0.1466, 0.0609], ["S", 0.337, 0.8133, 0.0052], ["S", 0.3357, 0.8148, 0.1155], ["Mo", 0.8354, 0.4803, 0.061], ["S", 0.504, 0.1487, 0.0054], ["S", 0.5017, 0.1464, 0.1156], ["Mo", 0.0028, 0.8138, 0.0596], ["S", 0.6688, 0.4795, 0.0063], ["S", 0.6691, 0.4807, 0.1164], ["Mo", 0.0037, 0.3144, 0.061], ["S", 0.6675, 0.9788, 0.0061], ["S", 0.6693, 0.9802, 0.116], ["Si", 0.0817, 0.9414, 0.5959], ["O", 0.9597, 0.0232, 0.3663], ["O", 0.0645, 0.2105, 0.2986], ["O", 0.0361, 0.9561, 0.4442], ["O", 0.3434, 0.6835, 0.6436], ["O", 0.2153, 0.8216, 0.5084], ["O", 0.7802, 0.3405, 0.5671], ["Si", 0.651, 0.8595, 0.4309], ["Si", 0.8412, 0.403, 0.7138], ["O", 0.2356, 0.3341, 0.5354], ["Si", 0.0517, 0.7283, 0.5211], ["Si", 0.8044, 0.8551, 0.6561], ["Si", 0.3791, 0.0005, 0.2746], ["O", 0.5141, 0.0259, 0.6293], ["O", 0.5489, 0.429, 0.2544], ["O", 0.4897, 0.0926, 0.7845], ["O", 0.2833, 0.2325, 0.7964], ["O", 0.9045, 0.7312, 0.3899], ["O", 0.0149, 0.3343, 0.5663], ["Si", 0.9032, 0.7979, 0.4413], ["Zr", 0.4215, 0.9178, 0.4896], ["O", 0.4093, 0.249, 0.5582], ["O", 0.8699, 0.3058, 0.4113], ["O", 0.0071, 0.1845, 0.4418], ["Zr", 0.8748, 0.0064, 0.7651], ["O", 0.6874, 0.5723, 0.9038], ["O", 0.7321, 0.2241, 0.8274], ["O", 0.7316, 0.3505, 0.9058], ["Zr", 0.5968, 0.311, 0.5338], ["O", 0.4899, 0.2853, 0.4085], ["O", 0.2228, 0.8926, 0.2538], ["O", 0.5203, 0.0892, 0.885], ["Si", 0.541, 0.4358, 0.4324], ["O", 0.6901, 0.9033, 0.6402], ["O", 0.8694, 0.5443, 0.7427], ["O", 0.0033, 0.5742, 0.5416], ["O", 0.0217, 0.9525, 0.2855], ["O", 0.4048, 0.9687, 0.4253], ["Si", 0.8479, 0.2434, 0.5542], ["Si", 0.8164, 0.3244, 0.3593], ["O", 0.0489, 0.5375, 0.8013], ["O", 0.2564, 0.2573, 0.625], ["O", 0.7384, 0.6888, 0.6441], ["Si", 0.6172, 0.5734, 0.2773], ["O", 0.5978, 0.8171, 0.376], ["O", 0.7545, 0.6364, 0.3106], ["Zr", 0.2171, 0.384, 0.4267], ["Si", 0.6079, 0.5554, 0.6179], ["Si", 0.6941, 0.2006, 0.8828], ["O", 0.5029, 0.6033, 0.5952], ["O", 0.7511, 0.0937, 0.5804], ["O", 0.8, 0.9894, 0.2941], ["O", 0.2022, 0.9881, 0.8493], ["Si", 0.6146, 0.9687, 0.6068], ["O", 0.8326, 0.213, 0.4983], ["O", 0.2704, 0.5805, 0.5586], ["O", 0.2165, 0.2048, 0.4054], ["Zr", 0.9014, 0.5498, 0.6035], ["O", 0.6412, 0.5502, 0.3934], ["O", 0.1993, 0.4201, 0.774], ["O", 0.4691, 0.9225, 0.2871], ["O", 0.8262, 0.8771, 0.7121], ["O", 0.2063, 0.6282, 0.7235], ["O", 0.5328, 0.3378, 0.8534], ["O", 0.9381, 0.7155, 0.4814], ["O", 0.0829, 0.6507, 0.6428], ["O", 0.1729, 0.0769, 0.2105], ["O", 0.7127, 0.0408, 0.7676], ["Si", 0.6872, 0.4482, 0.8731], ["O", 0.6624, 0.1902, 0.3514], ["O", 0.3121, 0.3263, 0.712], ["O", 0.8208, 0.4209, 0.6587], ["O", 0.5009, 0.8369, 0.5722], ["O", 0.9745, 0.7978, 0.2129], ["O", 0.163, 0.4743, 0.2713], ["O", 0.9637, 0.8087, 0.8922], ["O", 0.9771, 0.3832, 0.724], ["O", 0.7591, 0.805, 0.4479], ["Si", 0.9624, 0.0454, 0.3091], ["O", 0.9609, 0.9343, 0.6313], ["O", 0.1675, 0.4202, 0.3634], ["Si", 0.1599, 0.4297, 0.535], ["Si", 0.0363, 0.8811, 0.8407], ["Zr", 0.4716, 0.1207, 0.379], ["O", 0.563, 0.6836, 0.2749], ["Si", 0.9349, 0.5914, 0.7959], ["Si", 0.2261, 0.705, 0.673], ["Si", 0.0583, 0.0855, 0.4121], ["O", 0.3979, 0.1561, 0.6743], ["O", 0.1252, 0.0694, 0.5588], ["Si", 0.6563, 0.1494, 0.7769], ["Si", 0.4029, 0.6723, 0.5926], ["O", 0.5209, 0.4269, 0.6539], ["Zr", 0.3861, 0.152, 0.8273], ["O", 0.0528, 0.1622, 0.7456], ["O", 0.9431, 0.9462, 0.8201], ["O", 0.6216, 0.434, 0.4802], ["O", 0.4171, 0.4701, 0.4416], ["O", 0.016, 0.7589, 0.8033], ["Si", 0.111, 0.4925, 0.7561], ["Si", 0.3722, 0.2892, 0.6663], ["O", 0.706, 0.2655, 0.7352], ["Si", 0.8571, 0.183, 0.4453], ["Si", 0.365, 0.0075, 0.6511], ["Si", 0.0836, 0.3623, 0.3135], ["Si", 0.1009, 0.9306, 0.2407], ["O", 0.9263, 0.3386, 0.3191], ["Si", 0.2116, 0.2844, 0.7578], ["O", 0.2324, 0.9676, 0.6155], ["O", 0.6905, 0.5083, 0.5809], ["Si", 0.7819, 0.5952, 0.3636], ["O", 0.1423, 0.4514, 0.4797], ["O", 0.5345, 0.1119, 0.5137], ["O", 0.4568, 0.1262, 0.2354], ["O", 0.5257, 0.8187, 0.4682], ["O", 0.7678, 0.1252, 0.9101], ["Si", 0.2563, 0.2272, 0.5686], ["Zr", 0.6024, 0.8616, 0.3085], ["O", 0.8157, 0.4704, 0.3602], ["O", 0.3033, 0.8729, 0.6858], ["O", 0.7378, 0.0316, 0.4286], ["O", 0.8069, 0.5198, 0.8327], ["O", 0.0054, 0.7878, 0.5695], ["O", 0.3533, 0.0635, 0.323], ["H", 0.2436, 0.4748, 0.2579], ["H", 0.0011, 0.7462, 0.1918], ["H", 0.2743, 0.123, 0.2092], ["H", 0.5006, 0.2237, 0.2457], ["H", 0.4843, 0.0471, 0.9156], ["H", 0.0283, 0.8132, 0.916], ["H", 0.7763, 0.6604, 0.9026], ["H", 0.864, 0.1809, 0.9198]]}, "structure_after_r2scan": {"lattice_angstrom": [[11.0, 0.0, 0.0], [-5.5, 9.526, 0.0], [0.0, 0.0, 28.195]], "sites_fractional": [["Mo", 0.1448, 0.5766, 0.0638], ["S", 0.8128, 0.2447, 0.0094], ["S", 0.8114, 0.2429, 0.1197], ["Mo", 0.312, 0.9094, 0.0628], ["S", 0.9772, 0.5755, 0.0083], ["S", 0.9786, 0.5777, 0.1194], ["Mo", 0.145, 0.0767, 0.0634], ["S", 0.8106, 0.7432, 0.0085], ["S", 0.8112, 0.7428, 0.119], ["Mo", 0.312, 0.4102, 0.0637], ["S", 0.9777, 0.0769, 0.0083], ["S", 0.9791, 0.0762, 0.1193], ["Mo", 0.4783, 0.7428, 0.0639], ["S", 0.1446, 0.4097, 0.0086], ["S", 0.1458, 0.4106, 0.1194], ["Mo", 0.4785, 0.243, 0.0636], ["S", 0.1443, 0.9096, 0.0076], ["S", 0.1459, 0.9095, 0.1179], ["Mo", 0.6444, 0.5762, 0.0638], ["S", 0.3122, 0.2438, 0.0081], ["S", 0.312, 0.2432, 0.1186], ["Mo", 0.8117, 0.91, 0.0639], ["S", 0.4786, 0.5765, 0.0083], ["S", 0.4781, 0.5764, 0.1194], ["Mo", 0.6453, 0.0764, 0.0639], ["S", 0.3117, 0.7418, 0.0081], ["S", 0.3116, 0.7439, 0.1189], ["Mo", 0.8112, 0.4102, 0.0644], ["S", 0.4798, 0.0769, 0.0079], ["S", 0.4775, 0.0753, 0.1187], ["Mo", 0.9778, 0.7429, 0.0633], ["S", 0.645, 0.4101, 0.0089], ["S", 0.6437, 0.4093, 0.1196], ["Mo", 0.9787, 0.2434, 0.0643], ["S", 0.645, 0.9093, 0.0087], ["S", 0.6449, 0.9097, 0.1194], ["Si", 0.0925, 0.966, 0.5925], ["O", 0.9667, 0.0492, 0.3675], ["O", 0.0786, 0.227, 0.2975], ["O", 0.0457, 0.9752, 0.4437], ["O", 0.3537, 0.7087, 0.6409], ["O", 0.2241, 0.8396, 0.5069], ["O", 0.7903, 0.3616, 0.5697], ["Si", 0.6616, 0.8812, 0.4313], ["Si", 0.8475, 0.4317, 0.7155], ["O", 0.2465, 0.3576, 0.5312], ["Si", 0.0601, 0.747, 0.5196], ["Si", 0.8164, 0.8809, 0.6529], ["Si", 0.3849, 0.0225, 0.2755], ["O", 0.5265, 0.0521, 0.6259], ["O", 0.544, 0.4444, 0.2581], ["O", 0.4898, 0.1121, 0.7812], ["O", 0.2906, 0.2598, 0.7947], ["O", 0.9141, 0.7518, 0.3883], ["O", 0.0267, 0.3554, 0.564], ["Si", 0.9127, 0.817, 0.4399], ["Zr", 0.432, 0.9376, 0.4889], ["O", 0.4203, 0.2727, 0.5553], ["O", 0.8865, 0.3256, 0.4078], ["O", 0.0168, 0.2044, 0.4444], ["Zr", 0.879, 0.0292, 0.7628], ["O", 0.6992, 0.5759, 0.9085], ["O", 0.7242, 0.221, 0.8289], ["O", 0.727, 0.3457, 0.9071], ["Zr", 0.609, 0.3315, 0.533], ["O", 0.4987, 0.2987, 0.4099], ["O", 0.2291, 0.9066, 0.2568], ["O", 0.4973, 0.1024, 0.8828], ["Si", 0.5521, 0.4525, 0.4317], ["O", 0.7009, 0.9272, 0.6368], ["O", 0.875, 0.5698, 0.7461], ["O", 0.0099, 0.5939, 0.5415], ["O", 0.0285, 0.9652, 0.2888], ["O", 0.421, 0.987, 0.4238], ["Si", 0.8593, 0.269, 0.5525], ["Si", 0.8326, 0.3462, 0.3563], ["O", 0.0671, 0.5693, 0.8001], ["O", 0.2666, 0.2839, 0.6212], ["O", 0.7512, 0.7144, 0.6407], ["Si", 0.6203, 0.5924, 0.2788], ["O", 0.6101, 0.8426, 0.3761], ["O", 0.7619, 0.6548, 0.3096], ["Zr", 0.2295, 0.406, 0.4256], ["Si", 0.6176, 0.5803, 0.6155], ["Si", 0.6737, 0.1937, 0.8834], ["O", 0.5146, 0.6297, 0.5921], ["O", 0.7623, 0.1144, 0.5758], ["O", 0.8112, 0.0103, 0.2939], ["O", 0.2033, 0.0156, 0.8489], ["Si", 0.6257, 0.9931, 0.6035], ["O", 0.8429, 0.2527, 0.4959], ["O", 0.2805, 0.6033, 0.5562], ["O", 0.2255, 0.2257, 0.4061], ["Zr", 0.9089, 0.5741, 0.6039], ["O", 0.6523, 0.5635, 0.3919], ["O", 0.211, 0.448, 0.7708], ["O", 0.4803, 0.9502, 0.2886], ["O", 0.8385, 0.9034, 0.7089], ["O", 0.2192, 0.6566, 0.7212], ["O", 0.5467, 0.356, 0.8506], ["O", 0.947, 0.7326, 0.4794], ["O", 0.0932, 0.6762, 0.6411], ["O", 0.1603, 0.0705, 0.209], ["O", 0.7147, 0.061, 0.7624], ["Si", 0.6978, 0.4556, 0.8753], ["O", 0.6774, 0.2123, 0.349], ["O", 0.3143, 0.3435, 0.7089], ["O", 0.825, 0.4534, 0.6607], ["O", 0.5093, 0.8611, 0.5694], ["O", 0.972, 0.7923, 0.2203], ["O", 0.1806, 0.4897, 0.2687], ["O", 0.9647, 0.8382, 0.8936], ["O", 0.9857, 0.4141, 0.723], ["O", 0.7692, 0.8249, 0.4468], ["Si", 0.9726, 0.0638, 0.3098], ["O", 0.9724, 0.9607, 0.6279], ["O", 0.1808, 0.4384, 0.3615], ["Si", 0.1702, 0.4531, 0.5323], ["Si", 0.0374, 0.9065, 0.8419], ["Zr", 0.4866, 0.1399, 0.3778], ["O", 0.5711, 0.7065, 0.2762], ["Si", 0.9453, 0.6135, 0.7988], ["Si", 0.2379, 0.7319, 0.6706], ["Si", 0.067, 0.1069, 0.4132], ["O", 0.4097, 0.1831, 0.6698], ["O", 0.1365, 0.0935, 0.555], ["Si", 0.6569, 0.1667, 0.7758], ["Si", 0.413, 0.6966, 0.59], ["O", 0.528, 0.4552, 0.6524], ["Zr", 0.39, 0.174, 0.8255], ["O", 0.0571, 0.1884, 0.7447], ["O", 0.9445, 0.9696, 0.8186], ["O", 0.6356, 0.4549, 0.4794], ["O", 0.4299, 0.4904, 0.4401], ["O", 0.0162, 0.7798, 0.8068], ["Si", 0.1229, 0.5217, 0.7541], ["Si", 0.3802, 0.3142, 0.6632], ["O", 0.7149, 0.2935, 0.7376], ["Si", 0.8689, 0.2075, 0.4449], ["Si", 0.3768, 0.0337, 0.6474], ["Si", 0.0989, 0.38, 0.3113], ["Si", 0.0999, 0.9337, 0.2435], ["O", 0.9423, 0.3594, 0.3161], ["Si", 0.218, 0.3088, 0.7557], ["O", 0.2435, 0.9922, 0.6117], ["O", 0.6983, 0.5295, 0.5793], ["Si", 0.7936, 0.6139, 0.3619], ["O", 0.1521, 0.4769, 0.4772], ["O", 0.5457, 0.1318, 0.5134], ["O", 0.456, 0.1463, 0.2357], ["O", 0.535, 0.8359, 0.4684], ["O", 0.7141, 0.0911, 0.9113], ["Si", 0.2672, 0.2515, 0.565], ["Zr", 0.6131, 0.8862, 0.3086], ["O", 0.8331, 0.4929, 0.3575], ["O", 0.3155, 0.9003, 0.6826], ["O", 0.7466, 0.0536, 0.4315], ["O", 0.826, 0.5301, 0.8378], ["O", 0.0152, 0.8118, 0.5668], ["O", 0.361, 0.0877, 0.3239], ["H", 0.2467, 0.4762, 0.2505], ["H", 0.9961, 0.7351, 0.2012], ["H", 0.2617, 0.1268, 0.2083], ["H", 0.4965, 0.2442, 0.2454], ["H", 0.4526, 0.0316, 0.907], ["H", 0.0276, 0.8627, 0.9202], ["H", 0.7822, 0.6683, 0.9058], ["H", 0.8074, 0.1245, 0.9231]]}, "definitions": "The barrier for holes is the channel's valence edge less the insulator's, and that for electrons is the insulator's conduction edge less the channel's. By our own rule, the glass's valence edge passes over one filled level for every 20 anions, which in oxides usually puts it 0.2 to 0.7 eV under the highest, and with nitrogen can put it further. Its conduction edge passes over up to as many empty levels that are spread over fewer than ten atoms.", "run_times": ["r²SCAN and HSE06 on the channel in our DFT code, 2 runs (3 to 12 atoms): 8 to 30 s each on 16 vCPUs (AMD EPYC, Intel Xeon).", "melt, quench and vibrations of the glass with PET-MAD, 6 runs (105 atoms): 2,096 to 2,919 s each on 4 vCPUs (AMD EPYC).", "r²SCAN relaxation of the glass in our DFT code, 6 runs (105 atoms): 147 to 298 s each on 16 vCPUs (AMD EPYC, Intel Xeon).", "levels of the glass in our DFT code, once with HSE06 and twice with dielectric-dependent PBE0, 6 runs (105 atoms): 172 to 448 s each on 16 vCPUs (AMD EPYC, Intel Xeon).", "melt and quench of the film with PET-MAD, 16 runs (132 atoms): 1,744 to 2,681 s each on 4 vCPUs (AMD EPYC).", "relaxation of the sheet on the film with PET-MAD and D3, 16 runs (168 atoms): 246 to 754 s each on 4 vCPUs (AMD EPYC, Intel Xeon).", "r²SCAN+rVV10 relaxation of the stack in our DFT code, 16 runs (168 atoms): 66 to 124 s each on 16 vCPUs (AMD EPYC, Intel Xeon)."]}